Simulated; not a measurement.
{"formula": "AuGeTe4", "space_group": "C2/m", "property": "Bader charges", "method": {"name": "r²SCAN+rVV10, with Bader's analysis of the density", "program": "our DFT code", "known_error": "In our tests on over 100 crystals, our DFT code's and VASP's mean charges of an element differed by 0.01 e in the median, and by about 0.3 e at most, in perchlorates, where our DFT code's match a calculation with all the electrons."}, "notes": ["A Bader charge is not an oxidation state: in a salt it's usually smaller, and in an alloy it also counts how the atoms share the space.", "Our own script averages the atoms' charges, and gives any maximum of the density on a bond between two like atoms of a non-metal or metalloid to those atoms.", "Electrons between the atoms, as in an electride, count as an atom's unless the density has a maximum there.", "The values leave out spin–orbit coupling."], "values": {"mean_charges_e": {"Au": -0.28, "Ge": 0.34, "Te": -0.01}, "mean_basin_volumes_Å3": {"Au": 22.7, "Ge": 18.9, "Te": 29.3}}, "structure": {"cell": {"a": 12.909, "b": 4.185, "c": 7.119, "beta": 124.32}, "sites": [["Au", "2a", 0, 0, 0], ["Ge", "2d", 0, 0.5, 0.5], ["Te", "4i", 0.1421, 0, 0.8226], ["Te", "4i", 0.3492, 0, 0.6801]], "relaxed_in": "r²SCAN+rVV10", "starting_structure": "a calculated one from the Alexandria database"}, "ground_state": {"method": "r²SCAN+rVV10", "program": "our DFT code", "energy_above_hull_meV_per_atom": 48, "magnetic_order": "none"}, "run_times": {"this_property": ["Our DFT code, r²SCAN+rVV10 single point with Bader charges (6 atoms, 540 k-points): 15 s on 16 vCPUs (Intel Xeon)."]}}